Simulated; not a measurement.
{"formula": "Sb2S3", "space_group": "Pnma", "property": "permittivity and refractive index", "units": {}, "notes": ["The starting structure is a measured one from the Crystallography Open Database, with 20 atoms in the primitive cell.", "A method without structure_from relaxed the crystal itself. Its time sums all of its runs on this crystal, with any search of magnetic orders. A method with structure_from starts from that ground state, whose runs its time leaves out, and so does one with relaxed_again_from, which then relaxes the crystal by its own method. Runs on elements and free atoms, which many crystals share, are mostly left out too. Machines differ, so like runs' times can differ severalfold. K-points are counted before symmetry."], "caution": "Some of these results are doubtful; see the notes after them.", "calculated": {"the local density approximation": [{"method": "LDA", "program": "our DFT code", "structure_from": "LDA", "calculation": "the dielectric response", "qualified_as": {"refractive index": "of the electrons alone, at long wavelengths", "birefringence": "of the electrons alone, at long wavelengths; in size"}, "caution": "Some of these results are doubtful; see the notes after them.", "values": {"static permittivity": 77.5, "electronic permittivity": 16.5, "refractive index": 4.07, "birefringence": 0.863}, "details": {"static permittivity": "a mean over directions, with 18.5 along a, 109 along b and 105 along c of the calculated Pnma cell", "electronic permittivity": "a mean over directions, with 12.4 along a, 19.2 along b and 18 along c of the calculated Pnma cell", "refractive index": "a mean over directions, with 3.52 along a, 4.38 along b and 4.25 along c of the calculated Pnma cell"}, "vCPU_hours": 5.2, "longest_run": "Our DFT code, LDA DFPT Γ-point phonons, permittivity and Born charges with their ground state (20 atoms, 48 k-points, 256-point k-mesh for the field's response in a reduced basis): 11 min on 16 vCPUs (Intel Xeon)", "notes_on_the_results": {"notes": ["In LDA, whose gaps are usually too narrow, the least direct gap is only 1.09 eV, so the index and the figures that follow from it may be too large."]}}], "GGAs": [{"method": "BLYP", "program": "our DFT code", "structure_from": "BLYP", "calculation": "the dielectric response", "qualified_as": {"refractive index": "of the electrons alone, at long wavelengths", "birefringence": "of the electrons alone, at long wavelengths; in size"}, "caution": "Some of these results are doubtful; see the notes after them.", "values": {"electronic permittivity": 7.49, "refractive index": 2.74, "birefringence": 1.21}, "details": {"electronic permittivity": "a mean over directions, with 4.09 along a, 10.5 along b and 7.91 along c of the calculated Pnma cell", "refractive index": "a mean over directions, with 2.02 along a, 3.24 along b and 2.81 along c of the calculated Pnma cell"}, "vCPU_hours": 5.3, "longest_run": "Our DFT code, BLYP DFPT Γ-point phonons, permittivity and Born charges with their ground state (20 atoms, 40 k-points, 336-point k-mesh for the field's response in a reduced basis): 20 min on 16 vCPUs (Intel Xeon)", "notes_on_the_results": {"notes": ["Its relaxation moved far from the starting structure, so its bonding may differ from the real crystal's.", "In BLYP, whose gaps are usually too narrow, the least direct gap is only 1.39 eV, so the index and the figures that follow from it may be too large.", "The static permittivity is too unsure to count as a result. A polar vibration, at 10 cm⁻¹, is too near zero to tell whether the crystal would distort, since for such a vibration a real frequency under 20 cm⁻¹ can't be told from an imaginary one.", "Its layers, chains or molecules are all but unbound in this functional, so its volume probably depends on where the relaxation stopped."]}}, {"method": "PBE", "program": "our DFT code", "structure_from": "PBE", "calculation": "the dielectric response", "qualified_as": {"refractive index": "of the electrons alone, at long wavelengths", "birefringence": "of the electrons alone, at long wavelengths; in size"}, "caution": "Some of these results are doubtful; see the notes after them.", "values": {"static permittivity": 56.4, "electronic permittivity": 11.0, "refractive index": 3.32, "birefringence": 1.05}, "details": {"static permittivity": "a mean over directions, with 10.5 along a, 91.4 along b and 67.2 along c of the calculated Pnma cell", "electronic permittivity": "a mean over directions, with 7.1 along a, 13.8 along b and 12.1 along c of the calculated Pnma cell", "refractive index": "a mean over directions, with 2.67 along a, 3.71 along b and 3.48 along c of the calculated Pnma cell"}, "vCPU_hours": 3.1, "longest_run": "Our DFT code, PBE DFPT Γ-point phonons, permittivity and Born charges with their ground state (20 atoms, 60 k-points, 576-point k-mesh for the field's response in a reduced basis): 12 min on 16 vCPUs (Intel Xeon)", "notes_on_the_results": {"notes": ["In PBE, whose gaps are usually too narrow, the least direct gap is only 1.36 eV, so the index and the figures that follow from it may be too large."]}}, {"method": "PBEsol", "program": "our DFT code", "structure_from": "PBEsol", "calculation": "the dielectric response", "qualified_as": {"refractive index": "of the electrons alone, at long wavelengths", "birefringence": "of the electrons alone, at long wavelengths; in size"}, "caution": "Some of these results are doubtful; see the notes after them.", "values": {"static permittivity": 70.6, "electronic permittivity": 14.9, "refractive index": 3.86, "birefringence": 0.916}, "details": {"static permittivity": "a mean over directions, with 16.2 along a, 103 along b and 92.9 along c of the calculated Pnma cell", "electronic permittivity": "a mean over directions, with 10.8 along a, 17.6 along b and 16.4 along c of the calculated Pnma cell", "refractive index": "a mean over directions, with 3.28 along a, 4.2 along b and 4.05 along c of the calculated Pnma cell"}, "vCPU_hours": 12, "longest_run": "Our DFT code, PBEsol DFPT Γ-point phonons, permittivity and Born charges with their ground state (20 atoms, 48 k-points, 256-point k-mesh for the field's response in a reduced basis): 24 min on 16 vCPUs (Intel Xeon)", "notes_on_the_results": {"notes": ["In PBEsol, whose gaps are usually too narrow, the least direct gap is only 1.20 eV, so the index and the figures that follow from it may be too large."]}}, {"method": "PBEsol", "program": "our DFT code", "structure_from": "r²SCAN+rVV10", "calculation": "the electrons' response", "qualified_as": {"electronic permittivity": "on the structure from r²SCAN+rVV10", "refractive index": "on the structure from r²SCAN+rVV10, of the electrons alone, at long wavelengths", "birefringence": "on the structure from r²SCAN+rVV10, of the electrons alone, at long wavelengths; in size"}, "values": {"electronic permittivity": 12.8, "refractive index": 3.58, "birefringence": 0.971}, "details": {"electronic permittivity": "a mean over directions, with 8.86 along a, 15.6 along b and 14 along c of the calculated Pnma cell", "refractive index": "a mean over directions, with 2.98 along a, 3.95 along b and 3.75 along c of the calculated Pnma cell"}, "vCPU_hours": 0.67, "longest_run": "Our DFT code, PBEsol DFPT permittivity and Born charges with their ground state (20 atoms, 32 k-points, 160-point k-mesh for the field's response in a reduced basis): 2.5 min on 16 vCPUs (Intel Xeon)"}, {"method": "revPBE", "program": "our DFT code", "structure_from": "revPBE", "calculation": "the dielectric response", "qualified_as": {"refractive index": "of the electrons alone, at long wavelengths", "birefringence": "of the electrons alone, at long wavelengths; in size"}, "caution": "Some of these results are doubtful; see the notes after them.", "values": {"electronic permittivity": 7.0, "refractive index": 2.65, "birefringence": 1.33}, "details": {"electronic permittivity": "a mean over directions, with 3.21 along a, 9.73 along b and 8.07 along c of the calculated Pnma cell", "refractive index": "a mean over directions, with 1.79 along a, 3.12 along b and 2.84 along c of the calculated Pnma cell"}, "vCPU_hours": 2.8, "longest_run": "Our DFT code, revPBE DFPT Γ-point phonons, permittivity and Born charges with their ground state (20 atoms, 32 k-points, 448-point k-mesh for the field's response in a reduced basis): 11 min on 16 vCPUs (Intel Xeon)", "notes_on_the_results": {"notes": ["Its relaxation moved far from the starting structure, so its bonding may differ from the real crystal's.", "In revPBE, whose gaps are usually too narrow, the least direct gap is only 1.48 eV, so the index and the figures that follow from it may be too large.", "The static permittivity is too unsure to count as a result. A polar vibration, at 8 cm⁻¹, is too near zero to tell whether the crystal would distort, since for such a vibration a real frequency under 20 cm⁻¹ can't be told from an imaginary one.", "Its layers, chains or molecules are all but unbound in this functional, so its volume probably depends on where the relaxation stopped."]}}, {"method": "RPBE", "program": "our DFT code", "structure_from": "RPBE", "calculation": "the dielectric response", "qualified_as": {"refractive index": "of the electrons alone, at long wavelengths", "birefringence": "of the electrons alone, at long wavelengths; in size"}, "caution": "Some of these results are doubtful; see the notes after them.", "values": {"static permittivity": 36.5, "electronic permittivity": 7.01, "refractive index": 2.65, "birefringence": 1.28}, "details": {"static permittivity": "a mean over directions, with 4.21 along a, 62.5 along b and 42.9 along c of the calculated Pnma cell", "electronic permittivity": "a mean over directions, with 3.39 along a, 9.76 along b and 7.89 along c of the calculated Pnma cell", "refractive index": "a mean over directions, with 1.84 along a, 3.12 along b and 2.81 along c of the calculated Pnma cell"}, "vCPU_hours": 3.9, "longest_run": "Our DFT code, RPBE DFPT Γ-point phonons, permittivity and Born charges with their ground state (20 atoms, 32 k-points, 448-point k-mesh for the field's response in a reduced basis): 14 min on 16 vCPUs (Intel Xeon)", "notes_on_the_results": {"notes": ["Its relaxation moved far from the starting structure, so its bonding may differ from the real crystal's.", "In RPBE, whose gaps are usually too narrow, the least direct gap is only 1.50 eV, so the index and the figures that follow from it may be too large.", "No mean frequency of the polar vibrations is given, since the lowest vibration came out imaginary.", "Its layers, chains or molecules are all but unbound in this functional, so its volume probably depends on where the relaxation stopped."]}}], "GGAs with dispersion forces": [{"method": "PBE+D3", "program": "our DFT code", "structure_from": "PBE+D3", "calculation": "the dielectric response", "qualified_as": {"refractive index": "of the electrons alone, at long wavelengths", "birefringence": "of the electrons alone, at long wavelengths; in size"}, "caution": "Some of these results are doubtful; see the notes after them.", "values": {"static permittivity": 74.8, "electronic permittivity": 14.8, "refractive index": 3.85, "birefringence": 0.855}, "details": {"static permittivity": "a mean over directions, with 16.2 along a, 105 along b and 103 along c of the calculated Pnma cell", "electronic permittivity": "a mean over directions, with 10.9 along a, 17.3 along b and 16.2 along c of the calculated Pnma cell", "refractive index": "a mean over directions, with 3.3 along a, 4.15 along b and 4.03 along c of the calculated Pnma cell"}, "vCPU_hours": 11, "longest_run": "Our DFT code, PBE+D3 DFPT Γ-point phonons, permittivity and Born charges with their ground state (20 atoms, 48 k-points, 256-point k-mesh for the field's response in a reduced basis): 23 min on 16 vCPUs (Intel Xeon)", "notes_on_the_results": {"notes": ["In PBE+D3, whose gaps are usually too narrow, the least direct gap is only 1.21 eV, so the index and the figures that follow from it may be too large."]}}, {"method": "revPBE+D3", "program": "our DFT code", "structure_from": "revPBE+D3", "calculation": "the dielectric response", "qualified_as": {"refractive index": "of the electrons alone, at long wavelengths", "birefringence": "of the electrons alone, at long wavelengths; in size"}, "caution": "Some of these results are doubtful; see the notes after them.", "values": {"static permittivity": 79.2, "electronic permittivity": 16.1, "refractive index": 4.02, "birefringence": 0.744}, "details": {"static permittivity": "a mean over directions, with 19.2 along a, 102 along b and 116 along c of the calculated Pnma cell", "electronic permittivity": "a mean over directions, with 12.5 along a, 18.3 along b and 17.5 along c of the calculated Pnma cell", "refractive index": "a mean over directions, with 3.54 along a, 4.28 along b and 4.18 along c of the calculated Pnma cell"}, "vCPU_hours": 11, "longest_run": "Our DFT code, revPBE+D3 DFPT Γ-point phonons, permittivity and Born charges with their ground state (20 atoms, 48 k-points, 256-point k-mesh for the field's response in a reduced basis): 24 min on 16 vCPUs (Intel Xeon)", "notes_on_the_results": {"notes": ["In revPBE+D3, whose gaps are usually too narrow, the least direct gap is only 1.05 eV, so the index and the figures that follow from it may be too large."]}}], "meta-GGAs": [{"method": "r²SCAN", "program": "our DFT code", "structure_from": "r²SCAN+rVV10", "calculation": "the dielectric response", "qualified_as": {"refractive index": "of the electrons alone, at long wavelengths", "birefringence": "of the electrons alone, at long wavelengths; in size"}, "values": {"electronic permittivity": 11.2, "refractive index": 3.34, "birefringence": 0.909}, "details": {"electronic permittivity": "a mean over directions, with 7.73 along a, 13.6 along b and 12.1 along c of the calculated Pnma cell", "refractive index": "a mean over directions, with 2.78 along a, 3.69 along b and 3.48 along c of the calculated Pnma cell"}, "vCPU_hours": 7.4, "longest_run": "Our DFT code, r²SCAN DFPT permittivity and Born charges with their ground state (20 atoms, 32 k-points, 160-point k-mesh for the field's response in a reduced basis): 21 min on 16 vCPUs (Intel Xeon)", "time_is_shared_with": ["r²SCAN+rVV10"]}, {"method": "r²SCAN", "program": "our DFT code", "structure_from": "r²SCAN", "calculation": "the dielectric response", "qualified_as": {"refractive index": "of the electrons alone, at long wavelengths", "birefringence": "of the electrons alone, at long wavelengths; in size"}, "values": {"static permittivity": 59.9, "electronic permittivity": 9.91, "refractive index": 3.15, "birefringence": 0.949}, "details": {"static permittivity": "a mean over directions, with 9.44 along a, 116 along b and 54.5 along c of the calculated Pnma cell", "electronic permittivity": "a mean over directions, with 6.64 along a, 12.4 along b and 10.6 along c of the calculated Pnma cell", "refractive index": "a mean over directions, with 2.58 along a, 3.53 along b and 3.26 along c of the calculated Pnma cell"}, "vCPU_hours": 16, "longest_run": "Our DFT code, r²SCAN DFPT Γ-point phonons, permittivity and Born charges with their ground state (20 atoms, 32 k-points, 192-point k-mesh for the field's response in a reduced basis): 40 min on 16 vCPUs (Intel Xeon)"}, {"method": "r²SCAN", "program": "our DFT code", "structure_from": "r²SCAN+D4", "calculation": "the dielectric response", "qualified_as": {"refractive index": "of the electrons alone, at long wavelengths", "birefringence": "of the electrons alone, at long wavelengths; in size"}, "values": {"electronic permittivity": 10.9, "refractive index": 3.3, "birefringence": 0.918}, "details": {"electronic permittivity": "a mean over directions, with 7.48 along a, 13.3 along b and 11.8 along c of the calculated Pnma cell", "refractive index": "a mean over directions, with 2.74 along a, 3.65 along b and 3.44 along c of the calculated Pnma cell"}, "vCPU_hours": 5.6, "longest_run": "Our DFT code, r²SCAN DFPT permittivity and Born charges with their ground state (20 atoms, 32 k-points, 160-point k-mesh for the field's response in a reduced basis): 18 min on 16 vCPUs (Intel Xeon)", "time_is_shared_with": ["r²SCAN+D4"]}, {"method": "r²SCAN with spin–orbit coupling", "program": "our DFT code", "structure_from": "r²SCAN+rVV10", "calculation": "an absorption spectrum with spin–orbit coupling", "qualified_as": {"electronic permittivity": "by independent particles and with the shift to HSE06's gap; a mean over directions", "refractive index": "by independent particles and with the shift to HSE06's gap, at long wavelengths; a mean over directions", "birefringence": "by independent particles and with the shift to HSE06's gap, at long wavelengths; in size"}, "values": {"electronic permittivity": 11.4, "refractive index": 3.38, "birefringence": 0.568}, "vCPU_hours": 24, "longest_run": "Our DFT code, r²SCAN+SOC single point with independent-particle optics (20 atoms, 32 k-points, 864-point k-mesh for the optics, 182 empty bands): 31 min on 32 vCPUs (AMD EPYC)"}, {"method": "r²SCAN+D3", "program": "our DFT code", "structure_from": "r²SCAN+D3", "calculation": "the dielectric response", "qualified_as": {"refractive index": "of the electrons alone, at long wavelengths", "birefringence": "of the electrons alone, at long wavelengths; in size"}, "values": {"static permittivity": 68.1, "electronic permittivity": 11.2, "refractive index": 3.34, "birefringence": 0.909}, "details": {"static permittivity": "a mean over directions, with 11 along a, 117 along b and 75.7 along c of the calculated Pnma cell", "electronic permittivity": "a mean over directions, with 7.73 along a, 13.6 along b and 12.1 along c of the calculated Pnma cell", "refractive index": "a mean over directions, with 2.78 along a, 3.69 along b and 3.48 along c of the calculated Pnma cell"}, "vCPU_hours": 12, "longest_run": "Our DFT code, r²SCAN+D3 DFPT Γ-point phonons with their ground state (20 atoms, 126 k-points): 32 min on 16 vCPUs (Intel Xeon)"}, {"method": "r²SCAN+D4", "program": "our DFT code", "structure_from": "r²SCAN+D4", "calculation": "the dielectric response", "values": {"static permittivity": 66.3}, "details": {"static permittivity": "a mean over directions, with 10.7 along a, 118 along b and 70.5 along c of the calculated Pnma cell"}, "vCPU_hours": 5.6, "longest_run": "Our DFT code, r²SCAN DFPT permittivity and Born charges with their ground state (20 atoms, 32 k-points, 160-point k-mesh for the field's response in a reduced basis): 18 min on 16 vCPUs (Intel Xeon)", "time_is_shared_with": ["r²SCAN"]}, {"method": "r²SCAN+rVV10", "program": "VASP 6.6.1", "structure_from": "r²SCAN+rVV10", "calculation": "the dielectric response", "qualified_as": {"refractive index": "of the electrons alone, at long wavelengths", "birefringence": "of the electrons alone, at long wavelengths; in size"}, "notes": ["VASP calculated the response to a field from finite fields, and the vibrations at Γ from displacements in r²SCAN+rVV10, for the crystal as our DFT code relaxed it."], "values": {"static permittivity": 65.3, "electronic permittivity": 11.2, "refractive index": 3.35, "birefringence": 0.892}, "details": {"static permittivity": "a mean over directions, with 11.1 along a, 110 along b and 74.4 along c of the calculated Pnma cell", "electronic permittivity": "a mean over directions, with 7.81 along a, 13.6 along b and 12.2 along c of the calculated Pnma cell", "refractive index": "a mean over directions, with 2.79 along a, 3.69 along b and 3.49 along c of the calculated Pnma cell"}}, {"method": "r²SCAN+rVV10", "program": "our DFT code", "structure_from": "r²SCAN+rVV10", "calculation": "the dielectric response", "values": {"static permittivity": 67.8}, "details": {"static permittivity": "a mean over directions, with 11 along a, 116 along b and 76.1 along c of the calculated Pnma cell"}, "vCPU_hours": 7.4, "longest_run": "Our DFT code, r²SCAN DFPT permittivity and Born charges with their ground state (20 atoms, 32 k-points, 160-point k-mesh for the field's response in a reduced basis): 21 min on 16 vCPUs (Intel Xeon)", "time_is_shared_with": ["r²SCAN"]}, {"method": "r²SCAN+rVV10 with independent particles and r²SCAN+rVV10's gap", "program": "our DFT code", "structure_from": "r²SCAN+rVV10", "calculation": "an absorption spectrum", "qualified_as": {"electronic permittivity": "a mean over directions", "refractive index": "at long wavelengths; a mean over directions", "birefringence": "at long wavelengths; in size"}, "values": {"electronic permittivity": 12.4, "refractive index": 3.52, "birefringence": 0.606}, "vCPU_hours": 0.58, "longest_run": "Our DFT code, r²SCAN+rVV10 single point with independent-particle optics (20 atoms, 32 k-points, 91 empty bands): 8.2 min on 4 vCPUs (AMD EPYC)"}], "hybrid functionals": [{"method": "HSE06", "program": "our DFT code", "structure_from": "HSE06", "calculation": "the dielectric response", "qualified_as": {"refractive index": "of the electrons alone, at long wavelengths", "birefringence": "of the electrons alone, at long wavelengths; in size"}, "notes": ["The force constants come from a coarser k-mesh than usual, and are corrected by the change that r²SCAN shows between the two."], "caution": "Some of these results are doubtful; see the notes after them.", "values": {"static permittivity": 68.0, "electronic permittivity": 8.98, "refractive index": 3.0, "birefringence": 0.944}, "details": {"static permittivity": "a mean over directions, with 8.84 along a, 153 along b and 41.9 along c of the calculated Pnma cell", "electronic permittivity": "a mean over directions, with 5.96 along a, 11.5 along b and 9.52 along c of the calculated Pnma cell", "refractive index": "a mean over directions, with 2.44 along a, 3.39 along b and 3.09 along c of the calculated Pnma cell"}, "vCPU_hours": 38, "longest_run": "Our DFT code, HSE06 DFPT Γ-point phonons with their ground state (20 atoms, 6 k-points): 40 min on 16 vCPUs (AMD EPYC)", "notes_on_the_results": {"notes": ["The field's k-mesh was a little too coarse. So the response is corrected by two thirds of the change that r²SCAN shows from that mesh to a converged one, since HSE06's electronic permittivity changed by about that share in our tests."]}}, {"method": "PBE0", "program": "our DFT code", "structure_from": "PBE0", "calculation": "the dielectric response", "qualified_as": {"refractive index": "of the electrons alone, at long wavelengths", "birefringence": "of the electrons alone, at long wavelengths; in size"}, "notes": ["The force constants come from a coarser k-mesh than usual, and are corrected by the change that r²SCAN shows between the two."], "caution": "Some of these results are doubtful; see the notes after them.", "values": {"static permittivity": 80.6, "electronic permittivity": 8.71, "refractive index": 2.95, "birefringence": 0.93}, "details": {"static permittivity": "a mean over directions, with 8.56 along a, 194 along b and 39.1 along c of the calculated Pnma cell", "electronic permittivity": "a mean over directions, with 5.8 along a, 11.1 along b and 9.18 along c of the calculated Pnma cell", "refractive index": "a mean over directions, with 2.41 along a, 3.34 along b and 3.03 along c of the calculated Pnma cell"}, "vCPU_hours": 30, "longest_run": "Our DFT code, PBE0 DFPT Γ-point phonons with their ground state (20 atoms, 6 k-points): 24 min on 16 vCPUs (AMD EPYC)", "notes_on_the_results": {"notes": ["The field's k-mesh was a little too coarse. So the response is corrected by two thirds of the change that r²SCAN shows from that mesh to a converged one, since HSE06's electronic permittivity changed by about that share in our tests."]}}, {"method": "r²SCAN+rVV10 with independent particles and HSE06's gap", "program": "our DFT code", "structure_from": "r²SCAN+rVV10", "calculation": "an absorption spectrum", "qualified_as": {"electronic permittivity": "a mean over directions", "refractive index": "at long wavelengths; a mean over directions", "birefringence": "at long wavelengths; in size"}, "values": {"electronic permittivity": 11.4, "refractive index": 3.37, "birefringence": 0.553}, "vCPU_hours": 2.3, "longest_run": "Our DFT code, r²SCAN+rVV10 single point with independent-particle optics (20 atoms, 32 k-points, 91 empty bands): 11 min on 4 vCPUs (Intel Xeon)"}, {"method": "r²SCAN0", "program": "our DFT code", "structure_from": "r²SCAN0", "calculation": "the dielectric response", "qualified_as": {"refractive index": "of the electrons alone, at long wavelengths", "birefringence": "of the electrons alone, at long wavelengths; in size"}, "notes": ["The force constants come from a coarser k-mesh than usual, and are corrected by the change that r²SCAN shows between the two."], "caution": "Some of these results are doubtful; see the notes after them.", "values": {"electronic permittivity": 8.31, "refractive index": 2.88, "birefringence": 0.893}, "details": {"electronic permittivity": "a mean over directions, with 5.62 along a, 10.6 along b and 8.66 along c of the calculated Pnma cell", "refractive index": "a mean over directions, with 2.37 along a, 3.26 along b and 2.94 along c of the calculated Pnma cell"}, "vCPU_hours": 43, "longest_run": "Our DFT code, r²SCAN0 DFPT permittivity and Born charges with their ground state (20 atoms, 32 k-points): 35 min on 32 vCPUs (Intel Xeon)", "notes_on_the_results": {"notes": ["The field's k-mesh was a little too coarse. So the response is corrected by two thirds of the change that r²SCAN shows from that mesh to a converged one, since HSE06's electronic permittivity changed by about that share in our tests.", "The static permittivity is too unsure to count as a result. A polar vibration, at 20 cm⁻¹, is too near zero to tell whether the crystal would distort, since for such a vibration a real frequency under 20 cm⁻¹ can't be told from an imaginary one."]}}], "GW and the Bethe–Salpeter equation": [{"method": "r²SCAN+rVV10 with independent particles and G₀W₀'s gap", "program": "our DFT code", "structure_from": "r²SCAN+rVV10", "calculation": "an absorption spectrum", "qualified_as": {"electronic permittivity": "a mean over directions", "refractive index": "at long wavelengths; a mean over directions", "birefringence": "at long wavelengths; in size"}, "notes": ["A shift to G₀W₀'s gap, with no excitons to draw the absorption back down, tends to make the index and its dispersion too low, most where the gap is wide."], "values": {"electronic permittivity": 11.2, "refractive index": 3.34, "birefringence": 0.542}, "vCPU_hours": 24, "longest_run": "Our DFT code, G₀W₀@r²SCAN quasiparticle energies with their ground state (20 atoms, 2 k-points, 1,328 bands, 105 eV screening cutoff): 19 min on 4 vCPUs (Intel Xeon)"}]}, "without_a_value": [{"methods": ["the dielectric response, on HSE06+D3 in our DFT code"], "why": "It ran, and gave no value of this that we count. Its report says: This tool's values are printed only as calculated, and are too unsure to count as results. The response to a field didn't converge with the k-points of our usual mesh, and a run on a finer one gave no result. "}, {"methods": ["the dielectric response, on HSEsol in our DFT code"], "why": "It ran, and gave no value of this that we count. Its report says: This tool's values are printed only as calculated, and are too unsure to count as results. The response to a field didn't converge with the k-points of our usual mesh, and a run on a finer one gave no result. "}, {"methods": ["the dielectric response, on B3LYP in our DFT code", "the dielectric response, on r²SCANh in our DFT code"], "why": "It ran, and gave no value of this that we count. Its report says: This tool's values are printed only as calculated, and are too unsure to count as results. The response to a field didn't converge with the k-points of our usual mesh, nor with those of a finer one."}, {"methods": ["the electrons' response (functional: hse06)"], "why": "It ran, and gave no value of this that we count. Its report says: This tool's values are printed only as calculated, and are too unsure to count as results. The response to a field didn't converge with the k-points of our usual mesh, and a run on a finer one gave no result. "}], "notes_on_the_results": {"notes_on_several_methods": [{"methods": ["LDA", "PBEsol in our DFT code, on the structure from PBEsol", "PBE+D3", "revPBE+D3"], "note": "The k-mesh may be coarse for the vibrations. It wasn't refined further, since a small error in their forces would change the static permittivity by under 4%."}, {"methods": ["PBE", "RPBE", "HSE06", "PBE0"], "note": "The lowest frequency is too near zero to tell whether the crystal would distort, since for such a vibration a real one under 20 cm⁻¹ can't be told from an imaginary one."}]}}